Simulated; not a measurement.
{"formula": "Li7Cu6O12", "space_group": "P-1", "property": "magnetic ground state among collinear orders", "method": {"name": "r²SCAN", "program": "dft", "known_error": "On oxides and halides that come out as metals without a U in our tests, it told rightly whether a magnet has a net moment or is an antiferromagnet in 25 of 44, and gave moments to 32 of 38 that have no magnetic order. Its competing phases and elements may have used any of our builds. Put on one zero, their energies agreed within 0.13 meV per atom in nine of ten, but about one magnetic run in fifty ended in another state."}, "notes": ["The moments are spins alone, and a site's is that within a sphere whose radius is about 0.4 of its atom's shortest bond.", "A label such as Cu1 counts that element's sites, in the structure's order.", "The polarisation is averaged over about 0.1 eV.", "Without a U, r²SCAN can turn an insulating oxide or halide with moments into a metal.", "r²SCAN can give a metal moments that are too large, or that the real one lacks, and can choose the wrong order."], "caution": "Some of these results are doubtful; see the notes after them.", "values": {"magnetic_order": "ferromagnetic", "kind_of_order_is_decided_in_this_method": false, "net_moment_μB_per_formula_unit": 1.0, "magnetisation_T": 0.046, "site_moments_μB": {"Cu1": 0.28, "Cu2": 0.04, "Cu3": 0.04, "O2": 0.04, "O3": 0.03, "O6": 0.03}, "spin_polarisation_at_fermi_level_percent": 96, "whole_band_gap_of_the_insulating_spin_eV": 0.96, "list_of_orders": [{"order": "parallel spins", "energy_meV_per_magnetic_atom": 0}, {"order": "spins opposed in none of the Cu1–Cu1 pairs at 3.24 Å, none at 5.00 Å, none at 5.18 Å and all at 5.76 Å", "energy_meV_per_magnetic_atom": 0.0}, {"order": "spins opposed in none of the Cu1–Cu1 pairs at 3.24 Å, half at 5.00 Å, none at 5.18 Å and half at 5.76 Å", "energy_meV_per_magnetic_atom": 0.7}, {"order": "spins opposed in all of the Cu1–Cu1 pairs at 3.24 Å, none at 5.00 Å, all at 5.18 Å and all at 5.76 Å", "energy_meV_per_magnetic_atom": 1.3}]}, "structure": {"cell": {"a": 5.182, "b": 6.857, "c": 7.97, "alpha": 108.04, "beta": 102.88, "gamma": 99.31}, "sites": [["Li", "1a", 0, 0, 0], ["Li", "2i", -0.0464, 0.0611, 0.3427], ["Li", "2i", 0.0339, 0.3434, 0.9142], ["Li", "2i", 0.0532, 0.4324, 0.6301], ["Cu", "2i", 0.4775, 0.7708, 0.851], ["Cu", "2i", 0.4988, 0.7295, 0.1786], ["Cu", "2i", 0.4934, 0.76, 0.5164], ["O", "2i", 0.2601, 0.6296, 0.2843], ["O", "2i", 0.2256, 0.7014, 0.6218], ["O", "2i", 0.2423, 0.639, 0.9544], ["O", "2i", 0.2421, 0.1935, 0.5976], ["O", "2i", 0.2613, 0.1573, 0.9222], ["O", "2i", 0.2811, 0.105, 0.2492]], "relaxed_in": "r²SCAN", "starting_structure": "a calculated one from the Materials Project"}, "ground_state": {"method": "r²SCAN", "program": "dft", "energy_above_hull_meV_per_atom": 42}, "notes_on_the_results": {"notes": ["By their coarse meshes of k-points, the list's energies can be several meV off.", "The crystal's relaxation moved far from the starting structure.", "The magnetic order is undecided, since the lowest states are too close to rank with confidence. One of them has opposed spins and no net moment, and the values are for another.", "This is the lowest state found from 22 collinear starts. The list's distances and energies, per magnetic atom, are from rougher runs with fewer k-points, on the structure relaxed from parallel spins. With the full k-points, and relaxed only where that promised a gain, the best other state lies within 0.1 meV per magnetic atom of it. The list leaves out further states, from +21 up. The atoms that count as magnetic here are 1/3 of the Cu.", "It is a half-metal, with its gap in the minority spin."]}}